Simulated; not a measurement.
{"formula": "ZrPd", "space_group": "Pm-3m", "property": "surface energy and work function", "of": {"face": "(1 0 0)", "terminations": ["Zr, with Pd at 1.67 Å beneath it as cut", "Pd, with Zr at 1.67 Å beneath it as cut"]}, "method": {"name": "r²SCAN on a slab", "program": "dft", "known_error": "In our r²SCAN tests, work functions were 0.2 eV too low on average and up to 0.7 (37 faces of 16 crystals), and five elements' mean surface energies within 21% of measurement; compounds' are untested."}, "notes": ["The surface stress is rough: in our test on one face of a metal, it went from 0.8 to 1.9 N/m with the mesh and the thickness.", "The cut breaks 35.9 Zr–Pd (2.89 Å), 9.0 Pd–Pd (3.34 Å) and 9.0 Zr–Zr (3.34 Å) bonds per nm², for the two new faces together.", "The slab's two sides differ, so its energy and stress are their means, and any pair of numbers is in the order of the terminations.", "The slab is bare and stoichiometric. A learned potential (PET-OMat) chose its cut and starting positions, from which r²SCAN relaxed it, with its middle held. A reconstruction may have been missed, and no other thickness was tried.", "The remaining notes are on the crystal's structure and ground state.", "A real form can lie above another if it is made at high pressure or temperature. DFT can also misrank two forms, as r²SCAN puts rutile above anatase, and hcp Co above bcc."], "structure": {"cell": {"a": 3.338}, "sites": [["Zr", "1a", 0, 0, 0], ["Pd", "1b", 0.5, 0.5, 0.5]], "relaxed_in": "r²SCAN", "starting_structure": "a calculated one from the Materials Project", "slab": {"atoms": 10, "thickness_A": 16.7, "surface_cell": {"a": 3.34, "b": 3.34, "gamma": 90.0}}}, "values": {"mean_surface_energy_J_per_m2": 1.83, "work_function_eV": [4.08, 4.47], "mean_tensile_surface_stress_averaged_over_directions_N_per_m": 1.1, "outer_atoms_move_out_from_slab_middle_A": [{"Zr": -0.14}, {"Pd": -0.17}]}, "ground_state": {"method": "r²SCAN", "program": "dft", "energy_above_hull_meV_per_atom": 103, "magnetic_order": "none"}, "notes_on_the_results": {"notes": ["Another cut of this face gives 1.68 J/m².", "The remaining notes are on the crystal's structure and ground state.", "The crystal lies 103 meV per atom above another structure of this formula, one from the Materials Project in space group Cmcm."]}, "run_times": {"this_property": ["The learned potential PET-OMat, first guess at the structure, which DFT may not use (2 atoms): 11 s on 4 vCPUs (AMD EPYC).", "The learned potential PET-OMat, screening and relaxations of candidate slabs, 3 runs (at most 112 atoms): from 24 s (1 face) to 88 s (7 faces) on 16 vCPUs (AMD EPYC), summing to 2.4 min.", "r²SCAN relaxation in a fixed cell, 2 runs (cell with vacuum): 60 s (14 atoms, 88 k-points, 5 steps) and 94 s (16 atoms, 64 k-points, 6 steps) on 4 vCPUs (Intel Xeon).", "r²SCAN single point, 4 runs: from 12 s (2 atoms, 4,896 k-points) to 69 s (14 atoms, 204 k-points, cell with vacuum) on 4 vCPUs, summing to 2.4 min.", "r²SCAN relaxation in a fixed cell, 3 runs (cell with vacuum): from 14 s (10 atoms, 121 k-points, 6 steps) to 46 s (32 atoms, 40 k-points, 5 steps) on 16 vCPUs (AMD EPYC), summing to 80 s.", "r²SCAN single point, 4 runs: from 11 s (2 atoms, 5,780 k-points) to 52 s (4 atoms, 2,856 k-points) on 4 vCPUs (AMD EPYC), summing to 1.8 min.", "r²SCAN single point, 2 runs (cell with vacuum): 19 s (20 atoms, 144 k-points) and 51 s (32 atoms, 84 k-points) on 16 vCPUs (AMD EPYC).", "Together these used 1.8 vCPU-hours.", "These runs were for 5 cuts of its faces together."]}}